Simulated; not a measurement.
{"formula": "CaPdF6", "space_group": "R-3", "property": "band gap", "method": {"name": "HSE06, without phonons or spin–orbit coupling, but for the values that name the coupling", "program": "dft", "known_error": "We have no test on such crystals, and in our tests on nine compounds of Pd, Pt or Ir without moments, none an oxide, fluoride or chloride, HSE06 missed the measured gap by 0.3 eV on average, either way."}, "notes": ["If this gap lies between the filled and the empty d levels of Pd, excitations within that shell can absorb light far below it.", "Coordinates of k are in the reciprocal axes of the conventional cell."], "values": {"band_gap_eV": 4.51, "gap_type": "direct", "valence_top_at": "zone-boundary point k = (0, 0.5, 1)", "conduction_bottom_at": "zone-boundary point k = (0, 0.5, 1)", "least_direct_gap_eV": 4.51, "band_gap_with_spin_orbit_eV": 4.48}, "structure": {"cell": {"a": 5.187, "c": 14.651}, "sites": [["Ca", "3a", 0, 0, 0], ["Pd", "3b", 0, 0, 0.5], ["F", "18f", 0.0375, 0.3656, 0.2433]], "relaxed_in": "r²SCAN", "starting_structure": "a measured one from the Crystallography Open Database"}, "ground_state": {"method": "r²SCAN", "program": "dft", "energy_above_hull_meV_per_atom": 0, "band_gap_eV": 2.7, "magnetic_order": "none"}, "notes_on_the_results": {"notes": ["The valence bands are as high at the zone-boundary point k = (0.5, 0, 0.5), to within 0.01 eV.", "The gap with spin–orbit coupling is HSE06's, less the 0.03 eV that the coupling takes from the gap in r²SCAN on this structure."]}, "run_times": {"this_property": ["HSE06 single point with band energies (8 atoms, 98 k-points, bands at 2 k-points): 57 s on 16 vCPUs (AMD EPYC).", "r²SCAN+SOC single point with band energies (8 atoms, 98 k-points, with a search for the band edges): 25 s on 16 vCPUs (AMD EPYC).", "Together these used 22 vCPU-minutes.", "Of these, the runs added for a study of the band edges with spin–orbit coupling used 6.7 vCPU-minutes."]}}